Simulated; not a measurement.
{"formula": "In5GaCl8", "space_group": "F-43m", "property": "electric field gradients and quadrupole couplings", "method": {"name": "r²SCAN+rVV10", "program": "dft", "known_error": "In our tests on 74 crystals, 83 quadrupole couplings of various elements lay typically 10% from the measured ones, and within 25% four times in five, though small ones can be far off."}, "notes": ["The gradients are for atoms at rest. Vzz is the tensor's principal value of largest size. A coupling is the size of eQVzz/h, for the isotope's tabulated quadrupole moment Q (Stone, IAEA, INDC(NDS)-0833, 2021). A site's number counts its element's sites in the structure's order.", "Spin–orbit coupling is left out, which can move the gradients at and beside In. In our tests it moved some heavy elements' by next to nothing, and Bi's in Bi₂Se₃ by over half.", "The remaining notes are on the crystal's structure and ground state.", "The gap of a halide in r²SCAN+rVV10 is typically 25 to 35% too narrow, by our tests."], "structure": {"cell": {"a": 12.394}, "sites": [["In", "4a", 0, 0, 0], ["In", "16e", 0.6235, 0.6235, 0.6235], ["Ga", "4c", 0.25, 0.25, 0.25], ["Cl", "16e", 0.3515, 0.3515, 0.3515], ["Cl", "16e", 0.8577, 0.8577, 0.8577]], "relaxed_in": "r²SCAN+rVV10", "starting_structure": "a calculated one from the Alexandria database"}, "values": {"sites": {"In1": {"Vzz_1e21_V_per_m2": 0.0}, "In2": {"Vzz_1e21_V_per_m2": -5.82, "asymmetry": 0.0, "isotope": "115In", "quadrupole_coupling_size_MHz": 109, "highest_NQR_line_MHz": 18.1}, "Ga": {"Vzz_1e21_V_per_m2": 0.0}, "Cl1": {"Vzz_1e21_V_per_m2": 16.5, "asymmetry": 0.0, "Vzz_axis": "along ⟨111⟩ (towards a neighbouring Ga)", "isotope": "35Cl", "quadrupole_coupling_size_MHz": 32.7, "highest_NQR_line_MHz": 16.3}, "Cl2": {"Vzz_1e21_V_per_m2": 0.27, "asymmetry": 0.0, "Vzz_axis": "along ⟨111⟩ (towards a neighbouring In)", "isotope": "35Cl", "quadrupole_coupling_size_MHz": 0.54, "highest_NQR_line_MHz": 0.27}}}, "ground_state": {"method": "r²SCAN+rVV10", "program": "dft", "energy_above_hull_meV_per_atom": 71, "magnetic_order": "none"}, "notes_on_the_results": {"notes": ["By Löwdin's projections, Cl1's p orbital along the axis of Vzz holds 1.60 electrons, and the two across it 1.89 each on average; Cl2's p orbital along the axis of Vzz holds 1.80 electrons, and the two across it 1.81 each on average. These counts move charge from anions to cations, so they compare only between sites with like neighbours, and to about 0.03 electron. In our tests such counts followed large changes of a gradient, but not always those of about 10%."]}, "run_times": {"this_property": ["r²SCAN+rVV10 single point with electric field gradients (14 atoms, 5×5×5 k-mesh): 35 s on 4 vCPUs (Intel Xeon).", "r²SCAN+rVV10 single point (14 atoms, 5×5×5 k-mesh): 43 s on 4 vCPUs (Intel Xeon).", "Together these used 5.2 vCPU-minutes."]}}